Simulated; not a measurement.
{"formula": "TlErF4", "space_group": "Cmcm", "property": "orbital make-up of the electronic states", "method": {"name": "r²SCAN, with Löwdin's projections of the states", "program": "our DFT code", "known_error": "In our tests on 61 crystals, our DFT code and VASP agreed within 0.05 eV on a centre and 1 point on a share nine times in ten, but another choice of orbitals often changes a share by 10 to 60% of itself, and typically moves a centre by 0.1 eV, or by 0.3 for an early metal's d and 0.7 for a metal's p."}, "notes": ["Our DFT code projects the states on free atoms' orbitals, made orthogonal by Löwdin's method, and our own script averages over energy, so counts and shares are approximate.", "A shell's centre is the mean energy of the middle 80% of its filled states, over all its element's atoms, and its marks are the means around their 10% and 90% points. Its count includes its share of the bonds, so a formally empty shell has one too.", "What a shell has below the lowest energy that is counted, as in the 2s bands of N, O and F, is left out, so its count can be short.", "Energies are from the valence-band top, and states are counted down to −12 eV, or −17 for Tl 6s. A shell may have gaps between its marks, so its centre is a mean and needn't be a level. Weight in a distant band can pull a mark far out, and the centre too.", "The shares of the highest filled and the lowest empty state are means over any states that are degenerate with them. Those within 0.3 eV can differ, since a flatter band nearby can outweigh that state.", "The rest of the states lies in shells that aren't named, such as most elements' outer s, or in no orbital, as between the atoms. Most metals' empty p shells aren't projected on, so their neighbours' counts and shares take in part of that weight.", "The d shell of Er is wide enough to take in part of the neighbours' states, so its weight in the filled states can be too high.", "These states are calculated without spin–orbit coupling, which would split Tl 6p.", "The remaining notes are on the crystal's structure and ground state.", "Er is calculated as trivalent, with its 4f electrons held in the core, so their moment and levels are left out. Its PAW file is pslibrary's, regenerated with an added f projector that was set by agreement with VASP.", "The gap in r²SCAN is usually too narrow, but the 4f levels that are left out, above all Pr's and Tb's, can really lie inside a wide gap, and make the real one narrower still.", "With spin–orbit coupling a gap in r²SCAN is usually too narrow, so it needn't be nearer the real one than the gap without.", "The ground state's values with spin–orbit coupling are our DFT code's without it, plus the changes that VASP finds in r²SCAN, since our DFT code can't add it with our PAW files that hold 4f electrons in the core."], "caution": "The crystal's structure or ground state is in some doubt; see the notes after the results.", "structure": {"cell": {"a": 4.304, "b": 13.144, "c": 8.328}, "sites": [["Tl", "4c", 0, 0.2706, 0.25], ["Er", "4a", 0, 0, 0], ["F", "4b", 0, 0.5, 0], ["F", "4c", 0, 0.0434, 0.25], ["F", "8f", 0, 0.1562, 0.5615]], "relaxed_in": "r²SCAN", "starting_structure": "a calculated one, made by putting other elements into a structure from the Materials Project or the Crystallography Open Database and relaxing it with the learned potential PET-OMat"}, "values": {"filled_shells": {"Tl 6s": {"electrons_per_atom": 1.9, "centre_eV": -1.64, "lower_mark_eV": -3.9, "upper_mark_eV": -0.1}, "Tl 6p": {"electrons_per_atom": 0.3, "centre_eV": -2.46, "lower_mark_eV": -3.6, "upper_mark_eV": -1.5}, "Er 5d": {"electrons_per_atom": 1.0, "centre_eV": -3.52, "lower_mark_eV": -4.6, "upper_mark_eV": -2.1}, "F 2p": {"electrons_per_atom": 5.6, "centre_eV": -2.65, "lower_mark_eV": -4.0, "upper_mark_eV": -1.5}}, "shares_within_0.3_eV_of_the_valence_band_top_percent": {"Tl 6s": 53, "F 2p": 45, "Tl 6p": 1, "Er 5d": 1, "the rest": 1}, "shares_within_0.3_eV_of_the_conduction_band_bottom_percent": {"Tl 6p": 74, "F 2p": 2, "Er 5d": 2, "the rest": 22}, "shares_of_the_highest_filled_state_percent": {"Tl 6s": 56, "F 2p": 43}, "shares_of_the_lowest_empty_state_percent": {"Tl 6p": 74, "Er 5d": 2, "F 2p": 1, "the rest": 23}}, "ground_state": {"method": "r²SCAN", "program": "our DFT code", "energy_above_hull_meV_per_atom": 84, "magnetic_order_without_4f_moments": "none"}, "notes_on_the_results": {"notes": ["The remaining notes are on the crystal's structure and ground state.", "Another structure of this formula, one from Alexandria in space group Cmcm too but with its atoms arranged differently, lies 15 meV per atom below the crystal.", "The ground state's band edges weren't searched for again with spin–orbit coupling, so its gap with that may be too wide."]}, "run_times": {"this_property": ["Our DFT code, r²SCAN single point with density of states (12 atoms, 108 k-points, 1,372-point k-mesh for the density of states): 19 s on 16 vCPUs (Intel Xeon)."]}}